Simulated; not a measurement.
{"formula": "La2AuAs2O", "space_group": "C2/m", "property": "band gap", "method": {"name": "HSE06, without phonons or spin–orbit coupling, but for the values that name the coupling", "program": "dft"}, "notes": ["HSE06's band edges were sought on its k-mesh, at points where the ground state's bands lie at or near their edges, and where its own levels pointed to a narrower gap. So a place that symmetry doesn't fix is usually taken from those bands, and is only rough.", "The change that spin–orbit coupling makes to the gap is from HSE06 made self-consistent with it.", "Coordinates of k are in the reciprocal axes of the conventional cell."], "values": {"band_gap_eV": 0.25, "gap_type": "indirect", "valence_top_at": "Γ", "conduction_bottom_at": "near k = (0.58, 0.02, −0.38)", "least_direct_gap_eV": 0.37, "least_direct_gap_at": "Γ", "band_gap_with_spin_orbit_eV": 0.27, "least_direct_gap_with_spin_orbit_eV": 0.4}, "structure": {"cell": {"a": 15.634, "b": 4.393, "c": 10.361, "beta": 130.79}, "sites": [["La", "4i", 0.1356, 0, 0.318], ["La", "4i", 0.1772, 0, 0.7362], ["Au", "4i", 0.4135, 0, 0.1278], ["As", "4i", 0.1463, 0, 0.0279], ["As", "4i", 0.4456, 0, 0.5459], ["O", "4i", 0.2769, 0, 0.628]], "relaxed_in": "r²SCAN", "starting_structure": "a calculated one, made by putting other elements into a structure from the Materials Project or the Crystallography Open Database and relaxing it with the learned potential PET-OMat"}, "ground_state": {"method": "r²SCAN", "program": "dft", "energy_above_hull_meV_per_atom": 0, "band_gap_eV": 0.09, "band_gap_with_spin_orbit_eV": 0.12, "magnetic_order": "none"}, "notes_on_the_results": {"notes": ["At their nearest, the two edges' k-points lie 0.26 Å⁻¹ apart.", "The coupling changes the ground state's gap, and its direct gaps on average, by so little that the bands are taken not to be inverted by it."], "on_the_method": {"known_error": "In our tests on 27 semiconductors to which it gave under 1 eV, HSE06 missed the measured gap by 0.2 eV on average."}}, "run_times": {"this_property": ["HSE06 single point with band energies, 14 runs (12 atoms): from 28 s (24 k-points, bands at 6 k-points) to 80 s (45 k-points, bands at 11 k-points) on 16 vCPUs (AMD EPYC), summing to 10 min.", "HSE06+SOC single point with band energies, 4 runs (12 atoms, 45 k-points): from 2.6 min (bands at 2 k-points) to 3.5 min (bands at 11 k-points) on 32 vCPUs (AMD EPYC), summing to 13 min.", "Together these used 9.6 vCPU-hours."]}}